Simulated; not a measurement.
{"material": "amorphous SiO₂/largely crystalline HfO₂ with an oxide layer of 75% V and 25% Tc", "family": "dipole layers between amorphous silica and largely crystalline hafnia", "design": {"dopant": "Tc", "codopant": "V", "share": 75}, "added_cations_1e14_per_cm2": {"Tc": 1.81, "V": 5.44}, "method": "Learned potentials made this structure. NEP89 quenched the two films, and PET-MAD relaxed them, and then, with every mass set to 25 u, melted the middle of the stack at 5000 K, held it at 3200 K for 4.5 ps, cooled it to 1400 K in 9 ps and then to 100 K, and relaxed it. r²SCAN at 500 eV (PAW, Γ point, dipole correction) then relaxed it for up to 12 steps, towards 0.12 eV/Å. Atoms tagged 0 stayed where the potentials put them, and those tagged 2 moved as one body. The undoped stacks' and crystalline oxides' values were calculated beforehand in the DFT code, with the same PAW files. A threshold shift is the vacuum step of a blank, which is the same stack with a layer of HfO₂, less this stack's. In trials with Tc alone, no chain of bonds joined the silica to the hafnia in 8 of 11 cells. The shift of such a cell is that of two separate faces with the oxide between them, and not of a bonded gate stack.", "check_against_measurements": "This method missed its check: for six elements, differences between mean shifts were 0.32 V off, where 0.25 was allowed and predicting no change gives 0.44. That supports a large change's direction, and not its size. The other quantities are unchecked. No measured shift was compared for Tc. No measured shift was compared for V.", "limits": "There is no silicon channel, gate metal or fixed charge, and the layer was put at the interface by hand. The potentials have no explicit long-range electrostatics. PET-MAD's energies favour large dipoles more than r²SCAN's do, so it probably exaggerates differences between layers. The slab's free faces can set its gap. The melt's height is fixed by an assumed volume for each oxide, which the added thickness mostly repeats.", "note": "This is one small glass. Its step scatters from glass to glass by 0.6 to 1.2 V, depending on the layer, so only the mean of many is a prediction. A state's shares are as the DFT code divides it among the atoms, and another division would give other shares.", "zero_of_the_shifts": "The blank only adds HfO₂ to HfO₂, which should shift nothing, yet its vacuum step lies 0.26 ± 0.05 V from that of the stack with no layer, for an unknown cause. So the zero of these shifts is unsure by about that much, and those from the blank were mostly more negative than the measured ones. This layer's mean shift is negative from the blank and positive from the stack with no layer, so the calculation doesn't show which way it moves a threshold.", "r2SCAN": {"vacuum_step_hafnia_less_silica_eV": 0.067, "slab_gap_eV": 0.288, "highest_filled_state_shares": {"O": 0.95, "Si": 0.0, "Hf": 0.04, "V": 0.0, "Tc": 0.0}, "lowest_empty_state_shares": {"O": 0.46, "Si": 0.0, "Hf": 0.01, "V": 0.12, "Tc": 0.41}, "threshold_shift_V": -1.844, "largest_force_left_eV_per_angstrom": 0.102, "dopants": {"Tc": {"effective_coordination_number": 3.85, "oxygen_bond_angstrom": 1.711, "share_of_its_oxygens_on_Si": 0.0, "share_of_its_oxygens_on_Hf": 0.38}, "V": {"effective_coordination_number": 3.73, "oxygen_bond_angstrom": 1.717, "share_of_its_oxygens_on_Si": 0.13, "share_of_its_oxygens_on_Hf": 0.65}}, "Si_O_Si_bridges": 45, "oxygens_on_one_Si": 7, "O_O_bonds": 0}, "structure_from_the_learned_potentials": {"cell_angstrom": [10.5, 10.5, 31.0], "elements": "O O Si O Si Si Si O O O O Si O O O O O O O Si O Si O Si O Si Si O O Si O Si O O O O O Si O O Si O Si Si O O Si O O O O Si Si O O O Si O Si O O O O O O O O Si O Si Si O O O O O Hf O O Hf Hf Hf O O Hf O O O O O Hf O O Hf Hf Hf Hf O O O O O Hf O Hf O O O Hf O O O O O O O Hf Hf Hf Hf Hf O Hf Hf O O O O O O Hf O O Hf O O O Hf O O Hf O O O O O O V O O O O O O O O O O O O V V O O O O V Tc O V V Tc O O", "tags": "101011100100100101101010100100100100001110111010000001001110011101100010112121111111211222211212121111211221211222221111112121111111211112211111111111111111111111111111111111", "positions_angstrom": [[3.495, 1.365, 9.984], [4.858, 1.587, 7.6], [4.912, 6.77, 9.478], [4.294, 5.002, 6.678], [9.944, 0.678, 11.166], [1.621, 0.084, 12.772], [2.974, 7.718, 13.299], [9.667, 4.363, 6.082], [8.791, 8.791, 8.226], [10.175, 2.212, 11.612], [9.619, 6.216, 7.746], [8.195, 3.984, 6.703], [3.992, 5.844, 10.409], [8.882, 0.385, 5.131], [7.023, 5.058, 6.347], [10.136, 3.976, 9.997], [2.601, 3.229, 5.866], [2.937, 1.178, 12.629], [7.666, 3.06, 10.667], [2.325, 1.642, 5.967], [2.275, 6.447, 12.456], [7.65, 1.052, 5.977], [4.57, 10.0, 11.37], [9.894, 7.629, 8.482], [8.972, 10.314, 12.154], [5.708, 5.776, 6.935], [1.197, 8.036, 6.206], [1.091, 3.49, 13.057], [0.794, 8.129, 7.804], [0.125, 5.529, 6.652], [5.706, 7.83, 10.411], [8.999, 10.402, 8.231], [2.305, 1.253, 7.57], [2.238, 9.12, 13.019], [0.942, 1.291, 5.224], [7.701, 0.554, 7.529], [5.988, 5.991, 8.522], [3.509, 1.893, 8.477], [6.72, 9.095, 12.519], [8.447, 9.112, 14.465], [3.006, 5.228, 11.511], [0.524, 9.231, 5.354], [5.384, 8.667, 11.754], [4.108, 1.028, 11.424], [0.925, 0.003, 11.3], [8.339, 3.732, 8.3], [0.418, 3.736, 11.439], [3.242, 3.494, 8.487], [4.696, 9.592, 7.043], [5.389, 7.23, 6.273], [7.774, 2.646, 5.924], [4.857, 0.524, 6.342], [4.173, 8.086, 6.951], [8.2, 5.628, 10.397], [3.883, 7.493, 8.444], [3.593, 0.827, 5.358], [8.558, 4.13, 9.818], [2.891, 4.559, 17.697], [9.334, 6.47, 11.203], [1.544, 5.079, 7.312], [6.196, 0.616, 5.443], [8.806, 7.574, 12.266], [5.246, 2.052, 11.861], [10.132, 7.33, 10.072], [0.556, 6.672, 5.585], [9.295, 0.486, 9.7], [1.84, 4.347, 10.842], [10.387, 0.167, 5.711], [2.803, 8.039, 6.09], [2.924, 4.26, 7.082], [8.298, 9.018, 12.812], [10.269, 0.291, 7.321], [5.086, 2.658, 22.646], [8.606, 0.954, 23.098], [6.18, 4.41, 24.045], [6.444, 4.616, 12.473], [1.905, 6.157, 25.022], [2.759, 6.167, 23.234], [4.32, 6.156, 19.73], [2.271, 2.683, 17.457], [3.051, 6.21, 16.449], [3.212, 3.107, 13.978], [5.919, 0.834, 19.368], [8.619, 7.925, 22.949], [9.59, 0.908, 24.8], [8.688, 0.797, 19.171], [1.927, 2.633, 19.347], [6.178, 0.91, 24.052], [8.376, 2.658, 25.147], [3.235, 7.908, 24.983], [7.068, 6.163, 23.427], [3.984, 1.637, 17.477], [5.152, 6.139, 22.574], [1.905, 9.654, 25.026], [4.157, 7.826, 23.159], [7.069, 2.659, 23.427], [1.715, 2.423, 21.279], [8.374, 6.152, 25.142], [7.612, 10.082, 21.359], [10.228, 3.032, 21.171], [7.472, 4.769, 15.65], [0.174, 8.471, 21.268], [9.592, 4.408, 24.787], [2.677, 9.318, 19.29], [8.817, 2.289, 17.851], [3.231, 0.906, 24.973], [0.154, 2.65, 24.084], [7.635, 6.124, 21.442], [7.068, 9.66, 23.43], [8.59, 4.392, 23.055], [8.647, 3.847, 18.953], [8.374, 9.654, 25.153], [0.153, 6.156, 24.086], [0.152, 9.654, 24.095], [6.178, 7.91, 24.054], [0.865, 4.403, 25.86], [4.111, 4.462, 23.124], [4.186, 0.91, 23.134], [0.033, 2.215, 15.021], [8.688, 4.443, 20.913], [0.723, 5.277, 14.013], [0.235, 2.305, 17.135], [9.59, 7.908, 24.796], [7.205, 9.706, 19.468], [3.233, 4.41, 24.972], [3.368, 8.024, 21.205], [3.084, 0.847, 21.333], [2.597, 9.555, 23.14], [0.97, 6.619, 16.832], [3.787, 4.315, 12.546], [6.698, 2.076, 15.237], [5.122, 9.648, 22.638], [0.865, 0.908, 25.869], [9.089, 1.248, 21.175], [3.68, 7.524, 17.731], [3.029, 4.167, 21.251], [0.527, 0.64, 21.245], [1.904, 2.655, 25.02], [0.864, 7.903, 25.867], [10.03, 6.022, 20.76], [1.938, 9.605, 21.19], [10.094, 4.191, 15.083], [6.749, 6.03, 18.035], [2.592, 2.638, 23.162], [8.694, 1.731, 15.785], [6.339, 7.732, 15.607], [7.619, 2.688, 21.399], [3.096, 5.005, 19.658], [7.569, 2.422, 13.461], [7.527, 9.606, 17.23], [4.962, 5.526, 16.048], [0.604, 0.619, 13.873], [0.079, 9.243, 16.458], [2.442, 4.792, 14.94], [0.02, 7.246, 14.377], [2.055, 2.214, 15.416], [6.746, 2.44, 17.278], [1.818, 5.939, 19.631], [8.723, 7.13, 16.594], [5.444, 8.705, 19.44], [5.345, 2.115, 18.432], [9.283, 7.479, 21.139], [4.493, 7.782, 12.764], [6.192, 0.12, 15.132], [4.946, 2.838, 14.802], [4.927, 3.427, 19.279], [6.7, 3.098, 12.124], [6.601, 6.032, 16.39], [8.488, 8.115, 19.737], [7.123, 9.298, 15.664], [3.88, 8.068, 19.435], [10.272, 7.646, 16.082], [10.182, 5.32, 12.104], [2.893, 7.423, 14.858]]}, "structure_after_r2SCAN": {"cell_angstrom": [10.5, 10.5, 31.0], "elements": "O O Si O Si Si Si O O O O Si O O O O O O O Si O Si O Si O Si Si O O Si O Si O O O O O Si O O Si O Si Si O O Si O O O O Si Si O O O Si O Si O O O O O O O O Si O Si Si O O O O O Hf O O Hf Hf Hf O O Hf O O O O O Hf O O Hf Hf Hf Hf O O O O O Hf O Hf O O O Hf O O O O O O O Hf Hf Hf Hf Hf O Hf Hf O O O O O O Hf O O Hf O O O Hf O O Hf O O O O O O V O O O O O O O O O O O O V V O O O O V Tc O V V Tc O O", "tags": "101011100100100101101010100100100100001110111010000001001110011101100010112121111111211222211212121111211221211222221111112121111111211112211111111111111111111111111111111111", "positions_angstrom": [[3.526, 1.343, 9.981], [4.858, 1.587, 7.6], [4.91, 6.758, 9.475], [4.294, 5.002, 6.678], [9.997, 0.601, 11.17], [1.669, -0.042, 12.789], [3.024, 7.6, 13.371], [9.667, 4.363, 6.082], [8.791, 8.791, 8.226], [10.252, 2.131, 11.598], [9.619, 6.216, 7.746], [8.195, 3.984, 6.703], [4.002, 5.815, 10.389], [8.882, 0.385, 5.131], [7.023, 5.058, 6.347], [10.147, 3.896, 9.991], [2.601, 3.229, 5.866], [2.973, 1.054, 12.618], [7.688, 2.982, 10.684], [2.325, 1.642, 5.967], [2.352, 6.341, 12.482], [7.65, 1.052, 5.977], [4.601, 9.922, 11.348], [9.894, 7.629, 8.482], [9.017, 10.238, 12.152], [5.708, 5.776, 6.935], [1.197, 8.036, 6.206], [1.187, 3.411, 12.996], [0.794, 8.129, 7.804], [0.125, 5.529, 6.652], [5.724, 7.774, 10.434], [8.999, 10.402, 8.231], [2.305, 1.253, 7.57], [2.253, 8.988, 13.08], [0.942, 1.291, 5.224], [7.701, 0.554, 7.529], [5.988, 5.991, 8.522], [3.509, 1.893, 8.477], [6.764, 9.024, 12.526], [8.525, 9.004, 14.456], [3.053, 5.144, 11.487], [0.524, 9.231, 5.354], [5.412, 8.602, 11.782], [4.137, 0.948, 11.411], [0.961, -0.114, 11.32], [8.339, 3.732, 8.3], [0.47, 3.668, 11.412], [3.242, 3.494, 8.487], [4.696, 9.592, 7.043], [5.389, 7.23, 6.273], [7.774, 2.646, 5.924], [4.857, 0.524, 6.342], [4.173, 8.086, 6.951], [8.228, 5.555, 10.437], [3.883, 7.493, 8.444], [3.593, 0.827, 5.358], [8.568, 4.063, 9.836], [3.135, 4.185, 17.541], [9.381, 6.402, 11.21], [1.544, 5.079, 7.312], [6.196, 0.616, 5.443], [8.87, 7.495, 12.296], [5.277, 1.947, 11.898], [10.129, 7.296, 10.066], [0.556, 6.672, 5.585], [9.326, 0.447, 9.708], [1.868, 4.309, 10.794], [10.387, 0.167, 5.711], [2.803, 8.039, 6.09], [2.924, 4.26, 7.082], [8.346, 8.943, 12.803], [10.269, 0.291, 7.321], [5.39, 2.249, 22.695], [8.92, 0.534, 23.138], [6.478, 4.001, 24.103], [6.544, 4.453, 12.613], [2.203, 5.747, 25.08], [3.069, 5.764, 23.303], [4.475, 5.701, 19.668], [2.478, 2.326, 17.48], [3.139, 5.95, 16.522], [3.376, 2.99, 13.947], [6.146, 0.405, 19.392], [8.92, 7.532, 22.988], [9.888, 0.498, 24.858], [8.915, 0.427, 19.226], [2.292, 2.516, 19.405], [6.476, 0.5, 24.11], [8.674, 2.248, 25.205], [3.533, 7.499, 25.042], [7.366, 5.753, 23.485], [4.131, 1.194, 17.512], [5.461, 5.731, 22.627], [2.203, 9.244, 25.084], [4.465, 7.413, 23.236], [7.367, 2.249, 23.486], [2.041, 2.04, 21.342], [8.672, 5.742, 25.2], [7.886, 9.68, 21.415], [10.546, 2.631, 21.222], [7.594, 4.544, 15.63], [0.473, 8.09, 21.321], [9.89, 3.999, 24.845], [2.963, 8.855, 19.332], [8.974, 1.933, 17.921], [3.529, 0.496, 25.031], [0.452, 2.24, 24.142], [7.935, 5.721, 21.49], [7.366, 9.25, 23.488], [8.882, 3.983, 23.111], [8.896, 3.48, 19.003], [8.672, 9.244, 25.211], [0.451, 5.746, 24.144], [0.45, 9.244, 24.153], [6.476, 7.5, 24.112], [1.163, 3.994, 25.918], [4.421, 4.064, 23.198], [4.488, 0.499, 23.195], [0.189, 2.072, 15.118], [9.0, 4.055, 20.995], [0.861, 5.134, 13.992], [0.425, 1.928, 17.194], [9.888, 7.499, 24.854], [7.491, 9.296, 19.566], [3.531, 4.0, 25.03], [3.694, 7.584, 21.244], [3.388, 0.46, 21.347], [2.906, 9.156, 23.18], [1.076, 6.33, 16.996], [3.862, 4.184, 12.454], [6.818, 1.863, 15.294], [5.428, 9.24, 22.686], [1.163, 0.499, 25.927], [9.406, 0.858, 21.229], [3.981, 7.172, 17.714], [3.284, 3.815, 21.35], [0.853, 0.251, 21.189], [2.202, 2.245, 25.078], [1.162, 7.493, 25.925], [10.339, 5.633, 20.866], [2.25, 9.211, 21.228], [10.312, 4.045, 15.161], [6.761, 5.683, 17.979], [2.891, 2.212, 23.214], [8.823, 1.607, 15.798], [6.496, 7.474, 15.589], [7.935, 2.284, 21.454], [3.266, 4.485, 19.685], [7.627, 2.181, 13.46], [7.756, 9.342, 17.204], [5.063, 5.263, 15.903], [0.679, 0.509, 13.904], [0.1, 8.936, 16.647], [2.593, 4.654, 14.849], [0.063, 7.056, 14.534], [2.231, 2.117, 15.401], [6.88, 2.098, 17.34], [1.962, 5.378, 19.558], [8.806, 6.808, 16.688], [5.767, 8.233, 19.505], [5.499, 1.664, 18.487], [9.579, 7.095, 21.2], [4.54, 7.738, 12.825], [6.265, -0.093, 15.233], [5.106, 2.679, 14.784], [5.082, 2.964, 19.351], [6.767, 2.952, 12.182], [6.651, 5.765, 16.329], [8.797, 7.736, 19.767], [7.241, 9.089, 15.675], [4.184, 7.615, 19.51], [10.367, 7.332, 16.251], [10.245, 5.255, 12.098], [2.909, 7.226, 14.916]]}, "run_times": ["melt and quench of 2 cells with the learned potential PET-MAD, 64 runs (174 atoms): 2,580 to 5,944 s each on 4 vCPUs (AMD EPYC, Intel Xeon).", "r²SCAN relaxation, 127 runs (174 atoms): 127 to 1,290 s each on 16 vCPUs (AMD EPYC, Intel Xeon).", "HSE06 single point, 4 runs (174 atoms): 1,443 to 2,003 s each on 16 vCPUs (Intel Xeon)."]}